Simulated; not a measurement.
{"formula": "AcTeF", "space_group": "P6_3/mmc", "property": "relaxed structure and formation energy", "method": {"name": "r²SCAN+rVV10", "program": "dft", "known_error": "On compounds with a large volume per atom in our tests, it missed measured formation enthalpies by 0.06 eV per atom and volumes by 1.7% on average."}, "notes": ["A learned potential took the relaxation's first steps, and DFT finished it. No distortion of lower symmetry was looked for, except any that an order of spins or orbitals brings, so the crystal may be unstable against one.", "The values with spin–orbit coupling rest on a further run, with no atom moved. All the others leave it out.", "The hull is built from a list of measured and predicted phases of these elements, in the same method. Most of those were relaxed by a learned potential and then loosely by DFT, which in a few left the potential's cell as it was.", "The formation energy is relative to fcc Ac, trigonal Te and F₂ molecules.", "Actinium has no stable isotope, so this crystal is radioactive.", "The gap in r²SCAN+rVV10 is typically 20 to 30% too narrow, by our tests.", "With spin–orbit coupling a gap in r²SCAN+rVV10 is usually too narrow, so it needn't be nearer the real one than the gap without."], "values": {"formation_energy_eV_per_atom": -3.175, "energy_above_hull_meV_per_atom": 0, "cohesive_energy_eV_per_atom": 5.58, "band_gap_eV": 1.71, "gap_is_direct": true, "least_direct_gap_eV": 1.71, "density_g_per_cm3": 7.89, "volume_Å3_per_atom": 26.21, "magnetic_order": "none", "formation_energy_with_spin_orbit_eV_per_atom": -3.166, "band_gap_with_spin_orbit_eV": 1.41, "least_direct_gap_with_spin_orbit_eV": 1.41, "dimensions_of_bonding": 3, "is_polar": false, "nearest_neighbours_Å": {"Ac–F": 2.56, "Ac–Te": 3.45}, "neighbours": {"Ac": "3 F at 2.56 Å and 6 Te at 3.45 Å [AcF₃Te₆ tricapped trigonal prism]", "Te": "6 Ac at 3.45 Å", "F": "3 Ac at 2.56 Å"}, "lowest_mixture_of_other_formulas": [{"formula": "Ac2TeF4", "space_group": "R-3m", "share_of_atoms": 0.583, "formation_energy_eV_per_atom": -4.025, "structure_is_from": "Alexandria"}, {"formula": "Ac2Te3", "space_group": "Pnma", "share_of_atoms": 0.417, "formation_energy_eV_per_atom": -1.921, "structure_is_by_analogy": true}], "energy_above_that_mixture_meV_per_atom": -27}, "structure": {"cell": {"a": 4.44, "c": 9.213}, "sites": [["Ac", "2c", "1/3", "2/3", 0.25], ["Te", "2a", 0, 0, 0], ["F", "2d", "1/3", "2/3", 0.75]], "relaxed_in": "r²SCAN+rVV10", "before_relaxation": {"source": "a calculated one from the Alexandria database", "space_group": "P6_3/mmc", "cell": {"a": 4.468, "c": 9.269}, "sites": [["Ac", "2c", "1/3", "2/3", 0.25], ["Te", "2a", 0, 0, 0], ["F", "2d", "1/3", "2/3", 0.75]]}}, "notes_on_the_results": {"notes": ["Through its 6 Te and 3 F, Ac shares faces with 6 Ac, edges with 6 Ac, and corners with 6 Ac.", "Another structure of this formula, one from OQMD in space group P-6m2, lies 2 meV per atom above the crystal, which counts as a tie, and has nearly the same volume.", "No moments survive from a start with parallel spins.", "The band gap is direct, at Γ."]}, "run_times": {"relaxation_and_ground_state": ["The learned potential PET-MAD, first guess at the structure, which DFT may not use (6 atoms): 11 s on 4 vCPUs (AMD EPYC).", "r²SCAN+rVV10 single point, 3 runs (6 atoms): from 15 s (324 k-points) to 25 s (75 k-points, spin-polarised) on 4 vCPUs (Intel Xeon), summing to 56 s.", "r²SCAN+rVV10 relaxation (6 atoms, 75 k-points, 5 steps): 32 s on 4 vCPUs (Intel Xeon).", "r²SCAN+rVV10 single point with band energies, 2 runs (6 atoms, 75 k-points): 16 s (bands at 3 k-points) and 27 s (bands at 60 k-points) on 4 vCPUs (Intel Xeon).", "r²SCAN+rVV10+SOC single point with band energies (6 atoms, 75 k-points, bands at 8 k-points): 63 s on 4 vCPUs (Intel Xeon).", "r²SCAN+rVV10+SOC single point with band energies (6 atoms, 75 k-points, with a search for the band edges over many further k-points): 55 s on 16 vCPUs (Intel Xeon).", "Together these used 28 vCPU-minutes."]}}